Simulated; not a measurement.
{"formula": "TlBr4", "space_group": "C2/m", "property": "effective masses", "method": {"name": "r²SCAN+rVV10 without spin–orbit coupling or phonons, as the bare bands' conductivity masses, averaged over each edge's carriers at 300 K", "program": "The DFT code and BoltzTraP2 26.3.1", "known_error": "We have no test on bands as narrow as its holes', whose masses depend strongly on the functional, and whose real carriers often hop as small polarons, while in our tests the electrons' masses of 12 semiconductors were 8% off HSE06's."}, "notes": ["The layers lie in the ab plane.", "A carrier's mass is the harmonic mean over directions.", "The distance to the next band is the least at one k-point, among the states within 0.1 eV of the edge.", "Spin–orbit coupling on its heavy atoms can change the masses markedly.", "Coordinates of k are in the reciprocal axes of the conventional cell.", "The remaining notes are on the crystal's structure and ground state.", "The gap of a halide in r²SCAN+rVV10 is typically 25 to 35% too narrow, by our tests."], "caution": "The crystal's structure or ground state is in some doubt; see the notes after the results.", "structure": {"cell": {"a": 6.914, "b": 11.871, "c": 9.359, "beta": 79.53}, "sites": [["Tl", "4g", 0, 0.1687, 0], ["Br", "4i", 0.1146, 0, 0.1721], ["Br", "4i", 0.3431, 0, 0.4761], ["Br", "8j", 0.1327, 0.3272, 0.1753]], "relaxed_in": "r²SCAN+rVV10", "starting_structure": "a calculated one from the Alexandria database"}, "values": {"electron_mass_mₑ": 2.1, "electron_masses_by_direction_mₑ": {"along [101]": 1.2, "along b": 2.1, "at 16° from [10−1]": 8.4}, "electron_mass_within_layers_mₑ": 2.1, "electron_density_of_states_mass_mₑ": 2.3, "effective_density_of_conduction_states_at_300_K_per_cm3": 9e+19, "conduction_bottom_at": "zone-boundary point k = (0, 1, 0.5)", "distance_to_the_next_conduction_band_eV": 0.08, "hole_mass_mₑ": 3.1, "hole_masses_by_direction_mₑ": {"at 5° from [101]": 1.3, "at 12° from [10−1]": 6.7, "along b": 20}, "hole_mass_within_layers_mₑ": 3.6, "hole_density_of_states_mass_mₑ": 5.9, "effective_density_of_valence_states_at_300_K_per_cm3": 3.6e+20, "valence_top_at": "near k = (0.34, 0, 0.31)", "distance_to_the_next_valence_band_eV": 0.1}, "ground_state": {"method": "r²SCAN+rVV10", "program": "dft", "energy_above_hull_meV_per_atom": 53, "magnetic_order": "none"}, "notes_on_the_results": {"notes": ["The remaining notes are on the crystal's structure and ground state.", "The crystal's relaxation moved far from the starting structure."]}, "run_times": {"this_property": ["r²SCAN+rVV10 single point with band energies, 5 runs (10 atoms, 24 k-points): from 6 s (bands at 47 k-points) to 23 s (bands at 320 k-points) on 16 vCPUs (Intel Xeon), summing to 83 s.", "r²SCAN+rVV10 single point with band energies (10 atoms, 24 k-points, bands at 1 k-point): 10 s on 4 vCPUs (Intel Xeon).", "BoltzTraP2, band interpolation and Boltzmann transport (10 atoms, 4 bands, 555 irreducible k-points): 4 s on 4 vCPUs (AMD EPYC).", "Together these used 23 vCPU-minutes."]}}